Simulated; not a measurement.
{"formula": "KSmP2S7", "space_group": "P2_1/c", "property": "elastic stiffness", "method": {"name": "r²SCAN, from the stresses under strains of about 1% with the atoms relaxed, at 0 K", "program": "our DFT code", "known_error": "In our tests of r²SCAN on semiconductors and insulators without moments, the bulk modulus was typically 6% from the measured one (167 crystals), and the shear modulus 4%, mostly too high (57)."}, "notes": ["The constants are the independent ones, in Voigt's notation, with x along a and y in the plane of a and b.", "The first three moduli are a polycrystal's, as Hill's means of Reuss's and Voigt's bounds, and they give the sound speeds and the Debye temperature. The hydrostatic bulk modulus is a single crystal's, in the limit of zero pressure. The minimum conductivity is Cahill's estimate of what vibrations alone would carry in the same solid fully disordered, at high temperature, and isn't the crystal's.", "An elastically stable crystal can still have unstable vibrations.", "With 4f held in the core, any softening from those electrons' order or their response to a strain is left out. In our tests on 19 such crystals of trivalent lanthanides, eight of them elements, the bulk modulus was typically 4% from the measured one.", "The remaining notes are on the crystal's structure and ground state.", "Sm is calculated as trivalent, with its 4f electrons held in the core, so their moment and levels are left out. Its PAW file is pslibrary's, regenerated with an added f projector that was set by agreement with VASP.", "Sm's empty 4f level may really lie below the conduction band, and narrow the gap.", "The gap in r²SCAN is usually too narrow, unless a real 4f level lies inside it."], "values": {"bulk_modulus_GPa": 23.1, "shear_modulus_GPa": 12.0, "young_modulus_GPa": 30.7, "poisson_ratio": 0.28, "elastically_stable": true, "elastic_constants_GPa": {"C11": 34.6, "C12": 13.9, "C13": 12.5, "C22": 33.8, "C23": 14.8, "C33": 63.9, "C44": 15.3, "C55": 12.7, "C66": 6.7, "C15": -1.3, "C25": 2.0, "C35": -0.1, "C46": 1.6}, "density_g_per_cm3": 2.89, "hydrostatic_bulk_modulus_GPa": 22.3, "bulk_modulus_bounds_GPa": [22.3, 23.9], "shear_modulus_bounds_GPa": [11.0, 13.0], "universal_anisotropy_index": 0.99, "bulk_over_shear_modulus": 1.92, "young_moduli_along_x_y_z_GPa": [27.8, 26.1, 56.0], "linear_compressibilities_along_x_y_z_per_TPa": [18.6, 18.6, 7.7], "longitudinal_sound_speed_km_per_s": 3.67, "transverse_sound_speed_km_per_s": 2.04, "mean_sound_speed_km_per_s": 2.27, "debye_temperature_K": 232, "minimum_lattice_thermal_conductivity_W_per_m_K": 0.51}, "structure": {"cell": {"a": 9.716, "b": 12.418, "c": 9.049, "beta": 90.19}, "sites": [["K", "4e", 0.1058, 0.192, 0.1301], ["Sm", "4e", 0.3581, 0.6427, 0.6075], ["P", "4e", 0.2248, 0.6031, 0.9776], ["P", "4e", 0.3162, 0.0353, 0.8025], ["S", "4e", 0.1286, 0.7083, 0.1117], ["S", "4e", 0.1317, 0.5562, 0.7904], ["S", "4e", 0.1668, 0.5264, 0.4307], ["S", "4e", 0.2522, 0.0509, 0.5788], ["S", "4e", 0.3507, 0.1921, 0.8531], ["S", "4e", 0.409, 0.6707, 0.9257], ["S", "4e", 0.4871, 0.5576, 0.3212]], "relaxed_in": "r²SCAN", "starting_structure": "a measured one from the Crystallography Open Database"}, "ground_state": {"method": "r²SCAN", "program": "our DFT code", "energy_above_hull_meV_per_atom": 0, "magnetic_order_without_4f_moments": "none"}, "run_times": {"this_property": ["Our DFT code, r²SCAN relaxation in a fixed cell for the elastic constants, 9 runs (44 atoms, 24 k-points): from 29 s (1 step) to 91 s (6 steps) on 16 vCPUs (AMD EPYC), summing to 10 min."]}}